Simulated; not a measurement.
{"formula": "Co2P5O15", "space_group": "P2/c", "property": "phonon spectrum", "method": {"name": "harmonic phonons by finite displacements in r²SCAN+U", "program": "Our DFT code for the forces and phonopy 4.13 for the interpolation, with our own scripts for the force constants and sums", "known_error": "In our tests of r²SCAN, 11 of 136 crystals with a measured structure had an imaginary mode, and in 7 crystals whose lowest mode was at 20i to 73i cm⁻¹, VASP's lay within 9 cm⁻¹ of it."}, "notes": ["The force constants are from frozen waves at 8 distinct wavevectors, on a superlattice that is at least 10 Å across. The softest waves were calculated again with more k-points. One further wave was calculated apart, and the interpolation doesn't use it.", "The electrons are smeared by 0.15 eV, which weakens any anomaly that comes from the Fermi surface.", "r²SCAN can invent an imaginary mode in a magnetic metal: in our test it gave a stable ferromagnet (hcp Co) a large one, in two programs.", "The k-points can move a metal's low modes far: in our tests a denser mesh raised one by half in one metal, and made a large imaginary one real in another.", "A negative frequency is an imaginary one.", "Wavevectors q are in the reciprocal axes of the conventional cell.", "The remaining notes are on the crystal's structure and ground state.", "r²SCAN+U can choose the wrong magnetic order, or give one to a crystal that really has none."], "caution": "Some of these results are doubtful; see the notes after them.", "values": {"has_imaginary_modes": null, "highest_frequency_cm-1": 1264, "optical_frequencies_at_gamma_cm-1": [31, 76, 84, 84, 85, 96, 115, 115, 116, 117, 123, 124, 135, 142, 142, 145, 146, 149, 159, 162, 167, 172, 174, 174, 179, 183, 187, 192, 193, 206, 215, 216, 217, 225, 226, 230, 237, 243, 248, 257, 258, 273, 283, 296, 305, 310, 315, 328, 331, 334, 335, 343, 363, 374, 375, 381, 390, 394, 395, 405, 415, 419, 419, 427, 437, 440, 440, 443, 452, 459, 462, 484, 488, 493, 495, 501, 513, 515, 522, 527, 534, 534, 536, 548, 557, 567, 572, 580, 581, 688, 688, 712, 715, 716, 724, 750, 752, 813, 818, 910, 912, 954, 967, 969, 984, 984, 1021, 1046, 1054, 1076, 1084, 1088, 1096, 1106, 1115, 1118, 1127, 1169, 1169, 1176, 1181, 1184, 1203, 1211, 1212, 1233, 1234, 1256, 1261], "frequencies_at_zone_boundary_cm-1": {"q = (1/2, 1/2, 0)": [19, 56, 68, 70, 71, 86, 87, 94, 97, 104, 112, 112, 117, 124, 124, 145, 145, 156, 156, 157, 161, 166, 171, 173, 175, 183, 191, 194, 201, 203, 203, 212, 213, 214, 216, 218, 220, 221, 228, 229, 243, 246, 249, 250, 276, 276, 290, 296, 303, 308, 318, 324, 333, 334, 340, 349, 363, 371, 378, 382, 388, 389, 400, 405, 407, 408, 415, 423, 438, 445, 446, 449, 459, 461, 484, 490, 498, 500, 504, 507, 515, 517, 522, 529, 536, 544, 559, 564, 572, 578, 578, 579, 675, 679, 710, 716, 730, 735, 758, 758, 812, 812, 920, 930, 933, 934, 985, 985, 1003, 1007, 1026, 1036, 1058, 1077, 1080, 1087, 1105, 1107, 1116, 1121, 1126, 1135, 1137, 1151, 1158, 1167, 1216, 1228, 1230, 1234, 1242, 1253], "q = (0, 1/2, 0)": [31, 42, 57, 58, 72, 78, 89, 91, 91, 98, 111, 114, 126, 126, 129, 130, 136, 138, 138, 140, 149, 150, 158, 167, 172, 179, 180, 182, 183, 192, 194, 201, 206, 206, 218, 225, 226, 229, 230, 233, 234, 241, 259, 263, 269, 292, 293, 306, 306, 319, 321, 330, 334, 337, 342, 349, 378, 381, 385, 386, 388, 392, 408, 417, 419, 424, 429, 433, 436, 439, 444, 449, 461, 461, 486, 490, 491, 501, 507, 507, 515, 520, 522, 528, 535, 540, 560, 560, 563, 568, 579, 581, 686, 688, 713, 714, 716, 722, 748, 749, 814, 817, 911, 913, 945, 960, 974, 977, 1021, 1022, 1036, 1050, 1076, 1084, 1084, 1092, 1109, 1120, 1120, 1126, 1171, 1173, 1176, 1181, 1183, 1194, 1209, 1213, 1234, 1234, 1256, 1258], "q = (0, 0, 1/2)": [38, 38, 49, 49, 74, 74, 81, 81, 91, 91, 119, 119, 123, 123, 129, 129, 140, 140, 145, 145, 162, 162, 165, 165, 170, 170, 184, 184, 186, 186, 192, 192, 204, 204, 212, 212, 223, 223, 234, 234, 246, 246, 258, 258, 286, 286, 296, 296, 310, 310, 326, 326, 340, 340, 351, 351, 372, 372, 390, 390, 395, 395, 405, 405, 422, 422, 428, 428, 441, 441, 446, 446, 463, 463, 484, 484, 497, 497, 504, 504, 522, 522, 528, 528, 534, 534, 558, 558, 565, 565, 582, 582, 688, 688, 713, 713, 720, 720, 751, 751, 816, 816, 911, 911, 960, 960, 979, 979, 1006, 1006, 1048, 1048, 1079, 1079, 1094, 1094, 1108, 1108, 1127, 1127, 1167, 1167, 1178, 1178, 1193, 1193, 1213, 1213, 1234, 1234, 1259, 1259], "q = (1/2, 0, 0)": [44, 66, 73, 74, 76, 88, 89, 92, 99, 110, 110, 111, 127, 138, 139, 146, 148, 152, 154, 158, 170, 170, 176, 179, 180, 186, 187, 188, 199, 201, 204, 207, 208, 212, 214, 214, 214, 218, 221, 224, 236, 240, 243, 249, 260, 275, 285, 300, 308, 310, 312, 330, 333, 334, 340, 346, 364, 365, 376, 380, 391, 391, 401, 408, 409, 414, 426, 427, 437, 437, 454, 455, 461, 464, 478, 493, 494, 500, 501, 502, 510, 519, 526, 536, 541, 542, 557, 560, 571, 575, 576, 578, 675, 677, 708, 720, 732, 737, 750, 752, 818, 820, 924, 929, 930, 933, 983, 991, 997, 1003, 1031, 1043, 1058, 1072, 1080, 1084, 1098, 1104, 1112, 1121, 1131, 1138, 1145, 1155, 1157, 1160, 1219, 1222, 1232, 1232, 1244, 1255], "q = (1/2, 0, 1/2)": [51, 51, 77, 77, 79, 79, 99, 99, 106, 106, 122, 122, 124, 124, 137, 137, 147, 147, 154, 154, 164, 164, 181, 181, 184, 184, 192, 192, 199, 199, 205, 205, 210, 210, 214, 214, 222, 222, 223, 223, 233, 233, 244, 244, 267, 267, 296, 296, 302, 302, 324, 324, 337, 337, 345, 345, 357, 357, 382, 382, 387, 387, 407, 407, 412, 412, 425, 425, 443, 443, 449, 449, 465, 465, 482, 482, 500, 500, 505, 505, 512, 512, 531, 531, 539, 539, 560, 560, 572, 572, 578, 578, 676, 676, 714, 714, 734, 734, 751, 751, 819, 819, 927, 927, 931, 931, 985, 985, 1014, 1014, 1021, 1021, 1069, 1069, 1079, 1079, 1102, 1102, 1119, 1119, 1139, 1139, 1146, 1146, 1158, 1158, 1220, 1220, 1234, 1234, 1248, 1248], "q = (1/2, 1/2, 1/2)": [58, 58, 63, 63, 76, 76, 87, 87, 99, 99, 111, 111, 124, 124, 143, 143, 146, 146, 156, 156, 163, 163, 169, 169, 178, 178, 188, 188, 202, 202, 207, 207, 212, 212, 218, 218, 221, 221, 233, 233, 247, 247, 254, 254, 266, 266, 294, 294, 308, 308, 321, 321, 337, 337, 342, 342, 370, 370, 374, 374, 388, 388, 402, 402, 409, 409, 420, 420, 445, 445, 451, 451, 455, 455, 487, 487, 497, 497, 504, 504, 520, 520, 524, 524, 540, 540, 562, 562, 575, 575, 578, 578, 677, 677, 714, 714, 732, 732, 758, 758, 812, 812, 923, 923, 936, 936, 988, 988, 1002, 1002, 1025, 1025, 1077, 1077, 1079, 1079, 1106, 1106, 1118, 1118, 1130, 1130, 1145, 1145, 1163, 1163, 1222, 1222, 1231, 1231, 1248, 1248], "q = (0, 1/2, 1/2)": [59, 59, 64, 64, 68, 68, 85, 85, 93, 93, 102, 102, 120, 120, 129, 129, 139, 139, 148, 148, 161, 161, 165, 165, 172, 172, 179, 179, 188, 188, 200, 200, 205, 205, 214, 214, 226, 226, 235, 235, 238, 238, 252, 252, 278, 278, 307, 307, 313, 313, 325, 325, 340, 340, 344, 344, 378, 378, 385, 385, 393, 393, 409, 409, 424, 424, 430, 430, 438, 438, 445, 445, 462, 462, 487, 487, 496, 496, 505, 505, 519, 519, 526, 526, 537, 537, 561, 561, 565, 565, 580, 580, 686, 686, 714, 714, 719, 719, 749, 749, 816, 816, 912, 912, 946, 946, 990, 990, 1013, 1013, 1045, 1045, 1080, 1080, 1090, 1090, 1113, 1113, 1126, 1126, 1171, 1171, 1179, 1179, 1186, 1186, 1212, 1212, 1234, 1234, 1257, 1257]}, "dispersion_cm-1": {"(ζ, 0, 0)": {"ζ = 0": [0, 0, 0, 31, 76, 84, 84, 85, 96, 115, 115, 116, 117, 123, 124, 135, 142, "…", 1212, 1233, 1234, 1256, 1261], "ζ = 1/4*": [-69, -34, 41, 54, 65, 68, 72, 80, 98, 107, 107, 115, 118, 128, 129, "…", 1218, 1221, 1224, 1224, 1250, 1253], "ζ = 1/2": [44, 66, 73, 74, 76, 88, 89, 92, 99, 110, 110, 111, 127, 138, 139, "…", 1222, 1232, 1232, 1244, 1255]}, "(0, ζ, 0)": {"ζ = 0": [0, 0, 0, 31, 76, 84, 84, 85, 96, 115, 115, 116, 117, 123, 124, 135, 142, "…", 1212, 1233, 1234, 1256, 1261], "ζ = 1/4*": [25, 38, 44, 57, 61, 74, 85, 90, 90, 108, 109, 114, 121, 125, 128, "…", 1213, 1234, 1234, 1256, 1259], "ζ = 1/2": [31, 42, 57, 58, 72, 78, 89, 91, 91, 98, 111, 114, 126, 126, 129, "…", 1213, 1234, 1234, 1256, 1258]}, "(0, 0, ζ)": {"ζ = 0": [0, 0, 0, 31, 76, 84, 84, 85, 96, 115, 115, 116, 117, 123, 124, 135, 142, "…", 1212, 1233, 1234, 1256, 1261], "ζ = 1/4*": [21, 25, 38, 46, 71, 75, 81, 84, 94, 109, 114, 119, 122, 124, 128, "…", 1212, 1233, 1234, 1257, 1260], "ζ = 1/2": [38, 38, 49, 49, 74, 74, 81, 81, 91, 91, 119, 119, 123, 123, 129, 129, 140, 140, 145, 145, 162, 162, 165, 165, 170, 170, 184, 184, 186, 186, "…", 1178, 1178, 1193, 1193, 1213, 1213, 1234, 1234, 1259, 1259]}}, "density_of_states": {"bin_width_cm-1": 100, "percent_of_modes": [6, 16, 13, 11, 12, 11, 2, 5, 2, 5, 6, 7, 5], "percent_imaginary": 0.8}, "mean_frequency_cm-1": null, "zero_point_energy_meV_per_atom": null, "vibrational_entropy_J_per_K_mol_atoms": null, "isochoric_heat_capacity_J_per_K_mol_atoms": null}, "structure": {"cell": {"a": 5.236, "b": 7.953, "c": 13.302, "beta": 106.39}, "sites": [["Co", "4g", 0.0764, 0.21, 0.4727], ["P", "2e", 0, 0.4267, 0.25], ["P", "4g", 0.3554, 0.3242, 0.8916], ["P", "4g", 0.5097, 0.018, 0.3593], ["O", "2f", 0.5, 0.099, 0.25], ["O", "4g", 0.0669, 0.3351, 0.1633], ["O", "4g", 0.1607, 0.3022, 0.9531], ["O", "4g", 0.2001, 0.0099, 0.5838], ["O", "4g", 0.2468, 0.4489, 0.7965], ["O", "4g", 0.3556, 0.125, 0.4115], ["O", "4g", 0.3586, 0.1546, 0.8253], ["O", "4g", 0.3636, 0.3679, 0.5531]], "relaxed_in": "r²SCAN+U (U = 2.3 eV on Co)", "starting_structure": "a calculated one from the Materials Project"}, "ground_state": {"method": "r²SCAN+U", "program": "our DFT code", "energy_above_hull_meV_per_atom": 29, "magnetic_order": "antiferromagnetic", "kind_of_order_is_decided_in_this_method": false}, "notes_on_the_results": {"notes": ["It isn't settled whether any mode is imaginary. Although no mode is imaginary at the wavevectors that were calculated, the interpolation makes 0.8% of the modes between them imaginary, down to 80i cm⁻¹. Calculated directly at q = (1/4, 1/4, 1/4), where it gave 80i, the lowest mode is 43 cm⁻¹. At its other dips, calculated directly, the lowest mode is 24 cm⁻¹ at q = (1/4, 0, −1/4). The interpolation dips at q = (1/4, 1/2, −1/4) too, where there is no direct result.", "The zone's boundary is listed only where a wave doubles the cell. The softest mode there has 65% of its kinetic energy on O, 19% on P and 16% on Co. O moves furthest.", "The sums over the modes don't count as values, since they need every mode to be real, which is in doubt. With every imaginary mode, which is 0.8% of all, taken as a real one of the same size, the sums over the zone give a mean frequency of 516 cm⁻¹, a zero-point energy of 96.0 meV per atom, and at 298 K an entropy of 16.2 and a heat capacity of 15.8 J/(K·mol of atoms). The lowest gap in the spectrum runs from 467 to 476 cm⁻¹.", "It's calculated as a metal, without LO–TO splitting, so if the real crystal has a gap, the top of each band of modes may be too low.", "The forces are those of its calculated antiferromagnetic order at 0 K.", "The dispersion's lines are in the reciprocal axes of the conventional cell, and run from Γ up to the wave that doubles the primitive cell. A point with * is interpolated, which is least sure for the lowest branches, and can make a real mode imaginary. Here the interpolation may well make the lowest modes too soft. Only the lowest and the highest modes are listed, and … stands for the rest.", "The remaining notes are on the crystal's structure and ground state.", "The magnetic order is undecided, since the lowest states are too close to rank with confidence.", "The ground state's Fermi level lies about 0.2 eV above a gap of about 0.5 eV, with 2 electrons between them for every 44 atoms, and about 0.2 eV below a gap of about 2.3 eV, with 2 holes between them for every 44 atoms. A functional without exact exchange, or a high symmetry, can spread out a carrier that the real crystal traps.", "The crystal comes out as a metal with its U, which suits insulators: a U favours moments, and an order of charges or orbitals that would open a gap can be missed."]}, "run_times": {"this_property": ["Our DFT code, r²SCAN+U single point, 306 runs (spin-polarised): from 79 s (44 atoms, 96 k-points) to 31 min (88 atoms, 48 k-points) on 16 vCPUs, summing to 40 h.", "Our DFT code, r²SCAN+U single point, 201 runs (spin-polarised): from 3.8 min to 23 min (both of those: 88 atoms, 120 k-points) on 32 vCPUs, summing to 23 h.", "phonopy, phonon spectrum and thermal properties from given force constants (44 atoms): 6 s on 4 vCPUs (AMD EPYC).", "phonopy, phonon density of states from given force constants (44 atoms): 2 s on 4 vCPUs (AMD EPYC).", "phonopy, phonon dispersion from given force constants (44 atoms): 2 s on 4 vCPUs (AMD EPYC).", "Together these used 1365 vCPU-hours."]}}